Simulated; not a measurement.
{"formula": "ScB4", "space_group": "P4/mbm", "property": "orbital make-up of the electronic states", "method": {"name": "r²SCAN, with Löwdin's projections of the states", "program": "our DFT code", "known_error": "In our tests on 61 crystals, our DFT code and VASP agreed within 0.05 eV on a centre and 1 point on a share nine times in ten, but another choice of orbitals often changes a share by 10 to 60% of itself, and typically moves a centre by 0.1 eV, or by 0.3 for an early metal's d and 0.7 for a metal's p."}, "notes": ["Our DFT code projects the states on free atoms' orbitals, made orthogonal by Löwdin's method, and our own script averages over energy, so counts and shares are approximate.", "A shell's centre is the mean energy of the middle 80% of its filled states, over all its element's atoms, and its marks are the means around their 10% and 90% points. Its count includes its share of the bonds, so a formally empty shell has one too.", "Energies are from the Fermi level, and states are counted down to −17 eV. A shell may have gaps between its marks, so its centre is a mean and needn't be a level. Weight in a distant band can pull a mark far out, and the centre too.", "Densities of states are of both spins, and are converged to about 5%, except beside narrow peaks and in dips. Those at the Fermi level are averaged over about 0.1 eV, so beside a steep edge they take in its tail.", "The rest of the states lies in shells that aren't named, such as most elements' outer s, or in no orbital, as between the atoms. Most metals' empty p shells aren't projected on, so their neighbours' counts and shares take in part of that weight.", "The d shell of Sc is wide enough to take in part of the neighbours' states, so its weight in the filled states and at the Fermi level can be too high."], "values": {"filled_shells": {"Sc 3d": {"electrons_per_atom": 1.7, "centre_eV": -3.19, "lower_mark_eV": -8.6, "upper_mark_eV": -0.5}, "B 2p": {"electrons_per_atom": 2.5, "centre_eV": -5.58, "lower_mark_eV": -11.6, "upper_mark_eV": -2.0}}, "states_at_the_fermi_level_per_eV_per_atom": 0.11, "mean_states_per_eV_per_atom_in_ranges_from_the_fermi_level": {"−1.5 to 0 eV": 0.15, "−0.3 to 0 eV": 0.12, "0 to 0.3 eV": 0.11, "0 to 1.5 eV": 0.19}, "shares_at_the_fermi_level_percent": {"Sc 3d": 58, "B 2p": 37, "the rest": 5}, "states_at_the_fermi_level_per_eV_per_atom_of_its_element": {"Sc 3d": 0.32, "B 2p": 0.051}}, "structure": {"cell": {"a": 6.933, "c": 3.905}, "sites": [["Sc", "4g", 0.1791, 0.6791, 0], ["B", "4e", 0, 0, 0.2021], ["B", "4h", 0.4142, 0.9142, 0.5], ["B", "8j", 0.0378, 0.1783, 0.5]], "relaxed_in": "r²SCAN", "starting_structure": "a calculated one from the Alexandria database"}, "ground_state": {"method": "r²SCAN", "program": "our DFT code", "energy_above_hull_meV_per_atom": 24, "magnetic_order": "none"}, "notes_on_the_results": {"notes": ["Within 1.5 eV of the Fermi level the density of states, per eV and atom and averaged over about 0.1 eV, is highest (0.34) at the upper end of that range. Within 1.5 eV of the Fermi level it is lowest (0.11) at +0.15 eV."]}, "run_times": {"this_property": ["Our DFT code, r²SCAN single point with density of states (20 atoms, 225 k-points, 1,700-point k-mesh for the density of states): 13 s on 16 vCPUs (AMD EPYC)."]}}